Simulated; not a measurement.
{"formula": "CePaSe4", "space_group": "P4/mmm", "property": "magnetic ground state among collinear orders", "method": {"name": "r²SCAN+rVV10", "program": "dft", "known_error": "On compounds of Ce, Yb and the actinides in our tests, it told rightly whether a magnet has a net moment or is an antiferromagnet in 29 of 41, and gave moments to 30 of 43 that have no magnetic order. Its competing phases and elements may have used any of our builds. Put on one zero, their energies agreed within 0.13 meV per atom in nine of ten, but about one magnetic run in fifty ended in another state."}, "notes": ["The moments are spins alone, and a site's is that within a sphere whose radius is about 0.4 of its atom's shortest bond.", "The values with spin–orbit coupling rest on a further run, with no atom moved and the spins started along c. All the others leave it out. A small change in Ce's spin doesn't show that the coupling matters little.", "The polarisation is averaged over about 0.1 eV.", "Few compounds of Pa have been made, so a missing competing phase is likelier than usual.", "r²SCAN leaves the 4f electron of trivalent Ce at the Fermi level, which can make an insulator a metal. A partly filled 4f shell has several states in r²SCAN, and a calculation can end in one that is up to 0.1 eV per atom above the lowest.", "r²SCAN+rVV10 can give a metal moments that are too large, or that the real one lacks, and can choose the wrong order.", "The moment on Ce is the spin alone, without the orbital moment, which opposes the spin and is usually larger."], "caution": "Some of these results are doubtful; see the notes after them.", "structure": {"cell": {"a": 4.836, "c": 6.901}, "sites": [["Ce", "1a", 0, 0, 0], ["Pa", "1d", 0.5, 0.5, 0.5], ["Se", "4i", 0, 0.5, 0.262]], "relaxed_in": "r²SCAN+rVV10", "starting_structure": "a calculated one from the Alexandria database"}, "values": {"magnetic_order": "ferromagnetic", "kind_of_order_is_decided_in_this_method": false, "net_moment_μB_per_formula_unit": 1.0, "magnetisation_T": 0.072, "site_moments_μB": {"Ce": 0.91, "Pa": 0.16}, "spin_polarisation_at_fermi_level_percent": 100, "whole_band_gap_of_the_insulating_spin_eV": 0.63, "with_spin_orbit": {"sizes_of_spin_moments_μB": {"Ce": 0.89, "Pa": 0.03}, "net_spin_moment_μB_per_formula_unit": 0.87}, "without_it_on_the_same_k_points": {"sizes_of_spin_moments_μB": {"Ce": 0.91, "Pa": 0.15}, "net_spin_moment_μB_per_formula_unit": 1.0}, "list_of_orders_from_another_structure_or_filling": [{"order": "parallel spins", "energy_meV_per_magnetic_atom": 0}, {"order": "spins opposed in half of the Ce–Ce pairs at 4.84 Å and all at 6.90 Å (no moment on Pa)", "energy_meV_per_magnetic_atom": 3.9}, {"order": "spins opposed in all of the Ce–Ce pairs at 4.84 Å and none at 6.90 Å (no moment on Pa)", "energy_meV_per_magnetic_atom": 4.4}, {"order": "spins opposed in all of the Ce–Ce pairs at 4.84 Å and all at 6.90 Å (no moment on Pa)", "energy_meV_per_magnetic_atom": 5.1}]}, "ground_state": {"method": "r²SCAN+rVV10", "program": "dft", "energy_above_hull_meV_per_atom": 40}, "notes_on_the_results": {"notes": ["By their coarse meshes of k-points, the list's energies can be several meV off.", "The runs in the list of orders had another structure, spin state or filling of the orbitals than the ground state, so their energies don't measure the coupling of its spins.", "By an estimate, a mixture with Ce₂PaSe₅ (structure by analogy, space group Pnma), which is not calculated here, lies about 16 meV per atom below the lowest calculated mixture of competing phases, and the energy above the hull is measured from there. Such an estimate is often off by about 5 meV per atom. The estimate rests on a stored DFT result in the DFT code's r²SCAN+rVV10.", "The magnetic order is undecided, since the lowest states are too close to rank with confidence. One of them has a net moment of 0.1 μB per formula unit, and the values are for another.", "This is the lowest state found from 17 collinear starts. The list's distances and energies, per Ce, are from rougher runs with fewer k-points, on one structure close to the final one. With the two compared states relaxed and with the full k-points, the best other state lies 3.8 meV per Ce higher. The list leaves out further states, from +5.3 up.", "Parallel spins gain 136 meV per Ce on leaving the crystal's symmetry, under which the electrons share a degenerate level's orbitals equally. That comes from filling some of those orbitals rather than others, together with the distortion, and mostly from the filling if the atoms hardly move.", "Spin–orbit coupling, which the search of orders leaves out, splits an f shell's levels by itself, so the real crystal may gain nothing by distorting.", "A distortion to a lower symmetry strains the crystal by up to 0.2%, which is averaged out in the structure that is given.", "It is a half-metal, with its gap in the minority spin.", "Spin–orbit coupling takes the ground state's density of states at the Fermi level from 0.41 to 0.62 per eV per atom. So large a change may come from a sharp peak, and is then unreliable."]}}